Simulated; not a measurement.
{"reaction": "[RuOF₄(HF)] + 2 e⁻ ⇌ [RuF₅(OH)]²⁻", "what": "Reduction of Ru(VI) with 5 × fluoride, at a net charge of 0, to Ru(IV), with no proton", "ligand": {"name": "fluoride", "as_a_neutral_molecule": "HF", "SMILES_without_its_movable_protons,_and_with_its_donors_numbered": "[F-:1]"}, "about": "An equilibrium in water at 25 °C and infinite dilution, of the sort that decides what wet etches, cleans and polishes dissolve and keep in solution. A complex here has one central atom, and is given in its lowest form found, with whatever number of bound waters that has. Ions and ligands are crossed to fill series, so many of these species would really precipitate, polymerise or react further, or form too slowly to be seen, and none of that is considered.", "series": ["Reduction of M(VI) with 5 × fluoride, at a net charge of 0, to M(IV), with no proton", "Reduction of Ru(VI) with 5 × L, at a net charge of 0, to Ru(IV), with no proton", "Reduction of Ru(VI) with n × fluoride, at a net charge of 0, to Ru(IV), with no proton", "Reduction of Ru(VI) with 5 × fluoride, at a net charge of q, to Ru(IV), with no proton"], "method": {"solvent": "There are two models of the water, both inside a continuum. The fuller one gives each solute 12 explicit outer waters, beyond any that are bound to its centre. The other has no outer waters. The continuum has no hydrogen bonds, and hydrates small or highly charged ions too weakly, so without outer waters a reaction that neutralises charge is often too favourable by many powers of ten.", "structures": "The learned potential OrbMol-v2, with a cheap continuum and corrections from DFT, searched the number of bound waters, the donors, the protons' places, the shape and the conformation. The lowest forms were then relaxed in B3LYP-D4 by PySCF, in C-PCM water with SMD's radii, with def2-SVP on H to F, def2-TZVP on heavier atoms (less the main groups' f functions), and diffuse functions on N, chalcogens and halogens. They were ranked by their free energy in ωB97M-V, the main method, less 8 kJ/mol for each bound water, which is our estimate of its gain from outer waters. The lowest was given outer waters, as were any close second and any likely form with one or two more bound waters, which may last only among outer ones. The lowest of those was then taken, by that method and the potential's vibrations, or by DFT's own where those were in doubt. It's used in every method. The model with no outer waters uses the form from which that cluster was begun, which needn't be its own lowest. Except under its clusters, a species is described below as it is with no outer waters.", "outer_waters": "The learned potential searched about 250 arrangements of the outer waters on that form, and B3LYP-D4 relaxed the whole of the likeliest cluster in which the solute keeps its protons and ligands. Its vibrations are from one-sided differences of DFT's forces, less the potential's estimate of their anharmonic error. A solute X has the chemical potential of X(H₂O)₁₂, less that of (H₂O)₁₂ at a twelfth of the liquid's concentration. One minimum so stands for the liquid's many arrangements. Bound waters may come off as it relaxes, which leaves more than 12 outer ones, and those further ones are subtracted at water's own chemical potential. The solute's conformation isn't searched again among the waters, so it may keep an inner hydrogen bond that they would really open. A free ligand, or an ion with only water's ligands, usually has the mean of two or three independent searches. Any CCSD(T) value with outer waters is ωB97M-V's, plus what CCSD(T) changes in the reaction without them, in which each proton is for this counted as H₃O⁺ less H₂O. There is none if a species has another form among the waters.", "free_energies": "All methods share the terms for nuclear motion: a rigid rotor with B3LYP-D4's unscaled harmonic vibrations, from differences of its forces, with Grimme's free-rotor entropy for modes under about 100 cm⁻¹. Small imaginary wavenumbers, which waters' nearly free turns often give, count as real. The terms include the spin's multiplicity and the symmetry number, which for a complex and its clusters is that of its donors on the nearest ideal polyhedron, halved if it's chiral and its ligand isn't. A linear complex has the whole molecule's, if that is larger. Other forms, conformers and orbital degeneracy aren't counted. Solutes are at 1 mol/L, and water is the pure liquid.", "stand_ins": "So it searched again, with a closed-shell element standing in for the centre, for the outer waters of [RuOF₄(HF)], and for the forms and outer waters of [RuF₅(OH)]²⁻. DFT relaxed both results with the real element, and the second was taken if it was clearly lower or a new form.", "energies": "Final energies are single points by PySCF, in the def2-TZVPD basis with density fitting, in SMD's continuum of water at 25 °C, with SMD18's radii for Br and I and at least 2 Å for each metal. Elements past Kr have def2's scalar-relativistic core potentials, and there is no other relativity, no spin–orbit coupling and no counterpoise correction. The second continuum is C-PCM, with 1.2 times the van der Waals radii (1.32 Å for H, and at least 2.4 Å for metals) and no surface tensions. The values in a vacuum are on the same structures. There most ions with two or more negative charges don't bind their last electrons, which only the basis holds in. Open shells are unrestricted. Several fillings of the centre's open shell were tried where its levels lie close. ", "water": "With outer waters, a water molecule's chemical potential is the step from (H₂O)₁₂ to (H₂O)₁₃, by the means of about 16 searches of each. Without them, it's that of one molecule in the continuum, at 55.34 mol/L.", "protons": "With outer waters, the proton's chemical potential is calculated, as the step from (H₂O)₁₂ to H⁺(H₂O)₁₂. Without them it isn't calculated: its hydration free energy is −1112.5 kJ/mol, which Tissandier and colleagues derived from measurements (as given by Kelly, Cramer and Truhlar, J. Phys. Chem. B 111, 408).", "electrons": "The electron is at the standard hydrogen electrode, with H₂ gas at 1 bar calculated in the same method.", "properties": "Charges, spins and Wiberg's bond orders are of ωB97M-V's orbitals in SMD, in intrinsic atomic orbitals that are built on the free atoms' Hartree–Fock orbitals. The frontier levels are that calculation's too, where the lowest empty one is often a diffuse state, and the dipole is about the centre of mass.", "tests": "Of 464 species that were searched again with twice the starts, 13 came out over 14 kJ/mol lower with outer waters, which is 2.5 powers of ten in a constant, and 13 as much higher. The largest fall was 25 kJ/mol. Of 925 searches of outer waters on ions that had several, 1 ended over 25 kJ/mol above their middle one, or the lower of two. Such a stray is left out, but wouldn't be noticed in a complex with a ligand, which nearly always has only one. In 189 reactions with no outer waters, ωB97M-V/def2-QZVPPD was 2.9 kJ/mol from the main method on average (4.2% of their free energies' mean size). In 189 reactions with no outer waters, ωB97M-V by Psi4 was 0.9 kJ/mol from the main method on average (1.3% of their free energies' mean size).", "runs": "The runs below include those on rival forms, whose warnings needn't apply to the forms that are used."}, "no_value_with_outer_waters": "No cluster of [RuOF₄(HF)] lasted in DFT: in 5 attempts, a hydroxide or hydronium ion split off.", "results": [{"model": "with no outer waters", "equation": "[RuOF₄(HF)] + 2 e⁻ ⇌ [RuF₅(OH)]²⁻", "known_error": "Against 76 potentials that were measured, or follow from measured constants, ωB97M-V's values with no outer waters were 0.47 V off on average (83% of their mean size), with a mean error of +0.43. The other methods' average misses were: PBE0-D3(BJ) 0.36, r²SCAN-D4 0.27, LC-ωPBE-D3(BJ) 0.44, CCSD(T) 0.29 (on 12). Between like-charged cases that differ only in the ion or the ligand, the 104 changes were off by 29% of their measured mean size, and 99% of the 83 of 0.2 V or more had the right sign. Within one oxidation state, the 46 changes were off by 18% of their measured mean size, and 100% of the 35 of 0.2 V or more had the right sign. The check of ωB97M-V, whose marks were 0.3 V, 50% and 85%, was missed. For the 2 with this case's charges, the mean error was −0.12. Too few have this ion or this ligand to give an error for those.", "standard potential against the hydrogen electrode, in V": {"ωB97M-V": 2.4, "PBE0-D3(BJ)": 2.01, "r²SCAN-D4": 1.62, "LC-ωPBE-D3(BJ)": 2.25}, "agreement": "The 4 methods agree in sign, and span 0.78, or 32% of ωB97M-V's value. They share the structures and the model of the water, whose errors aren't in that spread.", "in_another_continuum": {"ωB97M-V in C-PCM": 2.41}}], "free_energy's_parts_kJ_per_mol, with H₂ as the reductant": {"ωB97M-V energy in a vacuum": 2619.1, "ωB97M-V SMD solvation": -826.1, "the protons' cited hydration": -2225.1, "B3LYP-D4 nuclear motion, with spin and symmetry": -31.7, "total with no outer waters": -463.8}, "species": [{"species": "[RuOF₄(HF)]", "spin": "triplet", "spins_tried": ["triplet", "singlet"], "ωB97M-V_⟨S²⟩": 2.014, "coordination_number": 6, "shape": "distorted octahedral", "opposite_each_other": ["F and F", "F and F", "HF and O"], "bonds_to_the_centre": [{"donor": "F", "B3LYP-D4_lengths_Å": [1.834, 1.837, 1.884, 1.884], "ωB97M-V_bond_orders": [0.65, 0.64, 0.57, 0.57]}, {"donor": "HF", "B3LYP-D4_lengths_Å": [2.384], "ωB97M-V_bond_orders": [0.09]}, {"donor": "O", "B3LYP-D4_lengths_Å": [1.652], "ωB97M-V_bond_orders": [1.87]}], "ωB97M-V_charges_e": {"Ru": 2.12, "F, on average": -0.49, "HF": 0.07, "O": -0.21}, "ωB97M-V_spin_on_the_centre": 1.34, "most_positive_proton": {"on": "F", "ωB97M-V_charge_e": 0.53, "B3LYP-D4_bond_length_Å": 0.945}, "ωB97M-V_levels_eV": {"highest filled": -12.017, "lowest empty": -3.882}, "ωB97M-V_dipole_D": 2.57, "ωB97M-V_SMD_solvation_energy_kJ_per_mol": -36.1, "B3LYP-D4_zero_point_energy_kJ_per_mol": 60.9, "symmetry_number": 4, "searched": {"relaxations by the learned potential": 352, "constitutions ranked by DFT": 11, "forms that DFT began to relax": 17}, "B3LYP-D4_harmonic_wavenumbers_cm⁻¹": "100 107 163 167 215 225 233 258 268 291 302 554 564 615 640 668 1025 3782", "B3LYP-D4_atoms_Å": "Ru 0.000 0.000 0.000; F 0.036 1.674 -0.748; F -1.045 -0.588 -1.453; F -0.828 -1.257 1.053; F -1.979 1.106 0.738; F 0.795 0.713 1.552; O 1.383 -0.731 -0.531; H -2.551 0.662 1.346"}, {"species": "[RuF₅(OH)]²⁻", "spin": "triplet", "spins_tried": ["triplet", "singlet"], "ωB97M-V_⟨S²⟩": 2.008, "coordination_number": 6, "shape": "octahedral", "opposite_each_other": ["F and F", "F and F", "F and OH"], "bonds_to_the_centre": [{"donor": "F", "B3LYP-D4_lengths_Å": [1.916, 1.917, 1.967, 1.967, 2.01], "ωB97M-V_bond_orders": [0.53, 0.53, 0.44, 0.45, 0.37]}, {"donor": "OH", "B3LYP-D4_lengths_Å": [1.943], "ωB97M-V_bond_orders": [0.67]}], "ωB97M-V_charges_e": {"Ru": 1.87, "F, on average": -0.67, "OH": -0.52}, "ωB97M-V_spin_on_the_centre": 1.68, "most_positive_proton": {"on": "O", "ωB97M-V_charge_e": 0.379, "B3LYP-D4_bond_length_Å": 0.972}, "ωB97M-V_levels_eV": {"highest filled": -8.938, "lowest empty": -0.565}, "ωB97M-V_dipole_D": 3.06, "ωB97M-V_SMD_solvation_energy_kJ_per_mol": -862.2, "B3LYP-D4_zero_point_energy_kJ_per_mol": 59.8, "symmetry_number": 4, "searched": {"relaxations by the learned potential": 704, "constitutions ranked by DFT": 8, "forms that DFT began to relax": 24}, "B3LYP-D4_harmonic_wavenumbers_cm⁻¹": "170 180 199 205 210 222 237 261 271 299 448 481 501 526 529 590 935 3738", "B3LYP-D4_atoms_Å": "Ru 0.000 0.000 0.000; F -0.702 1.692 0.715; F 0.720 -1.696 -0.690; F -1.460 -0.941 0.812; F -1.116 0.192 -1.661; F 1.399 0.959 -0.892; O 1.092 -0.213 1.593; H 0.921 0.540 2.183", "its_clusters_with_outer_waters": [{"hydrogen_bonds_given_to_the_outer_waters": 1, "hydrogen_bonds_taken_from_them": 8, "ωB97M-V_charge_on_them_e": -0.41, "B3LYP-D4_bonds_to_the_centre_Å": {"F": [1.912, 1.913, 1.958, 1.976, 2.035], "OH": [1.916]}, "ωB97M-V_chemical_potential_less_that_with_no_outer_waters_kJ_per_mol": -19.5}], "the_first_cluster's_B3LYP-D4_atoms_Å": "Ru 0.000 0.000 0.000; F -0.402 1.729 0.868; F 0.414 -1.707 -0.865; F -1.852 -0.471 0.083; F -0.385 0.873 -1.798; F 1.821 0.560 -0.166; O 0.365 -0.888 1.658; H 0.339 -0.298 2.436; O 0.438 0.552 4.181; H -0.132 1.356 4.045; H 0.870 0.663 5.041; O 0.846 -2.802 -3.272; H 1.803 -2.851 -3.419; H 0.747 -2.436 -2.364; O -1.038 2.635 3.368; H -2.007 2.451 3.311; H -0.724 2.411 2.467; O -3.268 -0.668 2.480; H -2.734 -0.659 1.662; H -2.644 -0.958 3.190; O -2.812 2.927 0.270; H -3.035 2.516 -0.594; H -1.918 2.572 0.456; O -0.338 -0.437 -4.182; H 0.106 -1.294 -3.990; H -0.286 0.049 -3.330; O -3.126 -0.676 -3.943; H -3.234 0.091 -3.345; H -2.155 -0.688 -4.103; O -2.920 1.645 -2.240; H -2.894 2.353 -2.902; H -1.975 1.398 -2.097; O -1.499 -1.511 4.448; H -0.816 -0.805 4.415; H -1.118 -2.238 3.907; O -0.457 -3.283 2.548; H 0.324 -3.807 2.782; H -0.097 -2.458 2.129; O -3.692 2.045 2.773; H -3.593 1.064 2.708; H -3.533 2.358 1.853; O 2.694 1.387 2.452; H 2.418 1.108 1.560; H 1.956 1.114 3.031"}], "run_times": ["a search by a learned potential (OrbMol-v2, with a cheap continuum), with single points and forces by B3LYP-D4 in C-PCM water in PySCF, 4 runs (8 to 11 atoms): 63 to 274 s each on 8 vCPUs (AMD EPYC, Intel Xeon).", "relaxation of the likeliest forms by B3LYP-D4 in C-PCM water, in PySCF, 4 runs (8 to 11 atoms): 226 to 431 s each on 8 vCPUs (AMD EPYC, Intel Xeon).", "a search by a learned potential (OrbMol-v2, with a cheap continuum), with single points by B3LYP-D4 in C-PCM water in PySCF (3 atoms): 18 s on 8 vCPUs (AMD EPYC).", "relaxation of the likeliest forms by B3LYP-D4 in C-PCM water, in PySCF, 3 runs (3 to 8 atoms): 17 to 314 s each on 4 vCPUs (AMD EPYC).", "vibrations by B3LYP-D4 in C-PCM water, in PySCF, 4 runs (2 to 8 atoms): 5 to 246 s each on 4 vCPUs (AMD EPYC, Intel Xeon).", "def2-TZVPD single points in PySCF, in four functionals in SMD water, and in ωB97M-V also in C-PCM and a vacuum, 8 runs (2 to 8 atoms): 5 to 500 s each on 4 vCPUs (AMD EPYC).", "a search of outer waters by a learned potential (OrbMol-v2, with a cheap continuum), 2 runs (44 atoms): 779 to 954 s each on 32 vCPUs (AMD EPYC).", "relaxation with outer waters by B3LYP-D4 in C-PCM water, in PySCF, 4 runs (44 atoms): 1,404 to 4,107 s each on 16 vCPUs (AMD EPYC, Intel Xeon).", "a search of outer waters by a learned potential (OrbMol-v2, with a cheap continuum), with a closed-shell stand-in for the centre, 2 runs (44 atoms): 767 to 953 s each on 32 vCPUs (AMD EPYC).", "a search by a learned potential (OrbMol-v2, with a cheap continuum and a closed-shell stand-in for the centre), with single points and forces by B3LYP-D4 in C-PCM water in PySCF, 2 runs (8 atoms): 79 to 121 s each on 8 vCPUs (AMD EPYC).", "vibrations with outer waters by B3LYP-D4 in C-PCM water, in PySCF, 2 runs (44 atoms): 1,462 to 1,794 s each on 32 vCPUs (AMD EPYC).", "def2-TZVPD single points in PySCF, in three functionals in SMD water (44 atoms): 882 s on 16 vCPUs (AMD EPYC).", "relaxation by B3LYP-D4 in C-PCM water, in PySCF (2 atoms): 17 s on 4 vCPUs (AMD EPYC)."]}